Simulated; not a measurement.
{"formula": "Sr2CuO2(CO3)", "space_group": "I4/m", "property": "lattice thermal conductivity", "of": {"temperature_K": 300}, "method": {"name": "harmonic phonons by finite displacements in r²SCAN", "program": "Our DFT code for the forces and phonopy 4.13 for the interpolation, with our own scripts for the force constants and sums", "known_error": "In our tests of r²SCAN, 11 of 136 crystals with a measured structure had an imaginary mode, and in 7 crystals whose lowest mode was at 20i to 73i cm⁻¹, VASP's lay within 9 cm⁻¹ of it."}, "notes": ["Wavevectors q are in the reciprocal axes of the conventional cell.", "The remaining notes are on the crystal's structure and ground state.", "r²SCAN can choose the wrong magnetic order, or give one to a crystal that really has none."], "caution": "The crystal's structure or ground state is in some doubt; see the notes after the results.", "values": {"conductivity_W_per_m_K": null}, "structure": {"cell": {"a": 7.788, "c": 15.051}, "sites": [["Sr", "4e", 0, 0, 0.1284], ["Sr", "4e", 0, 0, 0.3518], ["Sr", "8g", 0, 0.5, 0.1356], ["Cu", "8f", 0.25, 0.25, 0.25], ["C", "8h", 0.2447, 0.2642, 0], ["O", "8h", 0.0783, 0.266, 0], ["O", "16i", 0.0001, 0.2499, 0.2397], ["O", "16i", 0.1744, 0.2367, 0.4258]], "relaxed_in": "r²SCAN", "starting_structure": "a calculated one from the Materials Project"}, "ground_state": {"method": "r²SCAN", "program": "our DFT code", "energy_above_hull_meV_per_atom": 23, "magnetic_order": "antiferromagnetic"}, "notes_on_the_results": {"notes": ["No conductivity was calculated, since the Boltzmann equation needs every phonon to be real.", "There are imaginary modes at 3 of the 4 wavevectors that were calculated. The lowest calculated mode is 41i cm⁻¹ at q = (1/2, 1/2, 0). It has 72% of its kinetic energy on O and 24% on Sr. O moves furthest. So the crystal would distort at 0 K, unless zero-point motion prevents it. Heat can make such a structure stable, which harmonic phonons can't show.", "The remaining notes are on the crystal's structure and ground state.", "The crystal's relaxation began in space group I-4 with 36 atoms in the primitive cell, and ended within 0.03 Å of the higher symmetry of space group I4/m.", "Without a U, the gap in r²SCAN of a compound with moments on an open d shell can be several times too narrow."]}, "run_times": {"this_property": ["Our DFT code, r²SCAN single point, 134 runs (spin-polarised): from 58 s (36 atoms, 128 k-points) to 13 min (72 atoms, 64 k-points) on 16 vCPUs, summing to 7.8 h.", "Our DFT code, PBEsol+U single point, 3 runs (36 atoms, spin-polarised): from 18 s (3×3×3 k-mesh) to 62 s (128 k-points) on 16 vCPUs (AMD EPYC), summing to 1.7 min.", "Our DFT code, PBEsol+U search for the lowest filling of the orbitals (36 atoms, 9 k-points, spin-polarised, light settings): 62 s on 4 vCPUs (AMD EPYC).", "Our DFT code, PBEsol+U relaxation, 2 runs (36 atoms, spin-polarised): 53 s (5×5×5 k-mesh, 2 steps) and 84 s (4×4×4 k-mesh, 7 steps) on 16 vCPUs (AMD EPYC).", "Our DFT code, PBEsol+U single point with band energies, 3 runs (36 atoms, 5×5×5 k-mesh, spin-polarised): from 70 s (bands at 39 k-points) to 2.0 min (bands at 111 k-points) on 16 vCPUs (AMD EPYC), summing to 4.5 min.", "Our DFT code, PBEsol+U DFPT permittivity and Born charges with their ground state (36 atoms, 4×4×4 k-mesh, further k-points of its own for the field's response, spin-polarised): 5.1 min on 16 vCPUs (AMD EPYC).", "phonopy, phonon spectrum and thermal properties from given force constants (36 atoms): 47 s on 4 vCPUs (Intel Xeon).", "phonopy, phonon density of states from given force constants (36 atoms): 18 s on 4 vCPUs (Intel Xeon).", "Together these used 128 vCPU-hours."]}}